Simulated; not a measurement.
{"formula": "C15H12BrN3O", "space_group": "P2_1", "property": "effective masses", "method": {"name": "r²SCAN+rVV10 without spin–orbit coupling or phonons, as the bare bands' conductivity masses, averaged over each edge's carriers at 300 K", "program": "The DFT code and BoltzTraP2 26.3.1"}, "notes": ["A carrier's mass is the harmonic mean over directions.", "The distance to the next band is the least at one k-point, among the states within 0.1 eV of the edge.", "Values are capped at 50 mₑ. A heavier mass is only rough, and the interpolation's noise can make it far too light.", "Coordinates of k are in the reciprocal axes of the conventional cell.", "The remaining notes are on the crystal's structure and ground state.", "In a crystal of molecules, the gap in r²SCAN+rVV10 was typically 35 to 45% narrower than by G₀W₀ in our tests."], "structure": {"cell": {"a": 7.221, "b": 5.509, "c": 16.298, "beta": 89.91}, "sites": [["C", "2a", 0.1345, -0.0189, 0.418], ["C", "2a", 0.1681, 0.39, 0.9609], ["C", "2a", 0.1764, 0.0394, 0.4988], ["C", "2a", 0.1882, 0.1334, 0.3544], ["C", "2a", 0.1965, 0.425, 0.0442], ["C", "2a", 0.2229, 0.5664, 0.9049], ["C", "2a", 0.2465, 0.5, 0.2232], ["C", "2a", 0.2712, 0.2533, 0.5157], ["C", "2a", 0.2796, 0.6386, 0.0725], ["C", "2a", 0.283, 0.3486, 0.3708], ["C", "2a", 0.307, 0.6914, 0.1608], ["C", "2a", 0.3074, 0.7787, 0.9324], ["C", "2a", 0.3233, 0.4073, 0.4522], ["C", "2a", 0.3356, 0.8145, 0.0156], ["C", "2a", 0.3525, 0.5126, 0.3035], ["H", "2a", 0.0596, 0.816, 0.4042], ["H", "2a", 0.1033, 0.2245, 0.9396], ["H", "2a", 0.1335, 0.9193, 0.5482], ["H", "2a", 0.1509, 0.2851, 0.0864], ["H", "2a", 0.1547, 0.0818, 0.292], ["H", "2a", 0.2008, 0.5371, 0.8399], ["H", "2a", 0.2492, 0.3168, 0.1983], ["H", "2a", 0.3025, 0.3024, 0.5786], ["H", "2a", 0.3565, 0.7007, 0.3243], ["H", "2a", 0.3503, 0.9161, 0.8887], ["H", "2a", 0.3957, 0.5748, 0.4659], ["H", "2a", 0.4011, 0.9784, 0.0379], ["O", "2a", 0.3693, 0.8846, 0.1846], ["N", "2a", 0.3208, 0.5749, 0.6925], ["N", "2a", 0.3928, 0.7542, 0.7045], ["N", "2a", 0.4495, 0.9592, 0.7196], ["Br", "2a", 0.0186, 0.0782, 0.759]], "relaxed_in": "r²SCAN+rVV10", "starting_structure": "a measured one from the Crystallography Open Database"}, "values": {"electron_mass_mₑ": 8.7, "electron_masses_by_direction_mₑ": {"along b": 3.0, "along a": "over 50", "along c": "over 50"}, "electron_density_of_states_mass_mₑ": 12, "effective_density_of_conduction_states_at_300_K_per_cm3": 1.1e+21, "conduction_bottom_at": "near k = (0.03, 0.46, 0.45)", "distance_to_the_next_conduction_band_eV": 0.0, "hole_mass_mₑ": 4.5, "hole_masses_by_direction_mₑ": {"along b": 2.6, "along a": 3.4, "along c": "over 50"}, "hole_density_of_states_mass_mₑ": 6.0, "effective_density_of_valence_states_at_300_K_per_cm3": 3.7e+20, "valence_top_at": "near k = (0.03, 0.46, 0.45)", "distance_to_the_next_valence_band_eV": 0.0}, "ground_state": {"method": "r²SCAN+rVV10", "program": "dft", "energy_above_hull_meV_per_atom": 327, "magnetic_order": "none"}, "notes_on_the_results": {"notes": ["Electrons, whose edge lies at a point near k = (0.03, 0.46, 0.45): 2.96 mₑ along b, 160 along a and over 4200 along c, with a harmonic mean of 8.73. Their density-of-states mass, with all bands and valleys, is 12.1 mₑ. At the edge's own wavevector, the next band lies 0.02 eV higher. Among the states within 0.1 eV of the edge, that vertical distance falls to zero.", "Holes, whose edge lies at a point near k = (0.03, 0.46, 0.45): 2.65 mₑ along b, 3.44 along a and 540 along c, with a harmonic mean of 4.48. Their density-of-states mass, with all bands and valleys, is 5.98 mₑ. At the edge's own wavevector, the next band lies 0.02 eV lower. Among the states within 0.1 eV of the edge, that vertical distance falls to zero.", "The remaining notes are on the crystal's structure and ground state.", "Its volume ends 8% smaller than in the measured structure from which it began. The calculation leaves out thermal and zero-point expansion."], "on_the_method": {"known_error": "We have no test on crystals of molecules or on bands as narrow as its electrons' and holes', whose masses depend strongly on the functional, and whose real carriers often hop as small polarons."}}, "run_times": {"this_property": ["r²SCAN+rVV10 single point with band energies, 6 runs (64 atoms, 18 k-points): from 15 s (bands at 33 k-points) to 5.0 min (bands at 320 k-points) on 16 vCPUs, summing to 9.2 min.", "BoltzTraP2, band interpolation and Boltzmann transport (64 atoms, 10 bands, 322 irreducible k-points): 4 s on 4 vCPUs (AMD EPYC).", "Together these used 2.5 vCPU-hours."]}}